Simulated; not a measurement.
{"material": "amorphous Si₆₄B₁₈Mg₁₈ oxide", "family": "silicate glasses and oxynitrides", "design": {"base": "Si", "second": "B", "second_percent": 18, "third": "Mg", "third_percent": 18, "fourth": null, "fourth_percent": 0, "nitrogen": 0}, "nominal_atomic_percent": {"B": 6.59, "Mg": 6.59, "O": 63.37, "Si": 23.44}, "method": "One cell of this glass, which learned potentials quenched from the melt and DFT then relaxed. One cell's values scatter about the glass's. Springs kept the hot anions from pairing. So fast a quench leaves more disorder than a real glass has, and the composition may really crystallise or unmix. VASP then calculated the cells in r²SCAN+rVV10 at one k-point, without spin. A cell counts as relaxed if no force is over 0.15 eV/Å. A learned potential proposes how the ions follow a strain or a field, and directions in which it slides are pinned. That can leave one cell's modulus a fifth too high. The moduli are Voigt's averages, an upper bound. Neighbours are counted within 1.32 times the cation's usual distance to its three nearest anions, and their means are over the cations. The mean bond length averages each kind of bond's median. The formation energy is from the elements' crystals and molecules, whose runs had their own cutoff and k-meshes, with no correction. The electrons' responses are plain r²SCAN's. The spectrum is of independent electrons on a finer mesh, with the empty bands raised by HSE06's shift. Tauc's line is fitted where α is 30,000 to 200,000 per cm, and no gap is given where it ends well below the cells' lowest transitions. The index is at 633 nm, from ε∞ in a finite field, with that spectrum's dispersion.", "check_against_measurements": {"summary": "Against measurements on dense films and bulk glasses of oxides and oxynitrides, this method's mean error, and its root-mean-square error in a change, were: density 1% low and 5% (45 cases); Young's modulus 18% low and 21% (29 cases); index 1% high and 3% (34 cases); dielectric constant κ 3% low and 37% (76 cases); Tauc gap 13% low and 23% (31 cases, and 1 with no value). Over amorphous materials of all sorts, they were 1% high and 2% for 50 bond lengths, and 1% high and 13% for 53 coordination numbers. No formation energy or thermal conductivity was compared.", "properties": {"density": {"bar": "met", "least_change_taken_as_resolved": "12%"}, "Young's modulus": {"bar": "missed, with an error in a change of 21% (23% among films), against a bar of 11% and 64% for predicting no change", "least_change_taken_as_resolved": "26%"}, "refractive index": {"bar": "missed, with an error in a change of 4.1% among films, against a bar of 3.5% and 19% for predicting no change", "least_change_taken_as_resolved": "7%"}, "dielectric constant κ": {"bar": "missed, with an error in a change of 37% (45% among films), against a bar of 15% and 90% for predicting no change", "least_change_taken_as_resolved": "57%"}, "Tauc gap": {"bar": "missed, with an error in a change of 23%, against a bar of 9% and 39% for predicting no change", "least_change_taken_as_resolved": "26%"}, "mean bond length": {"bar": "missed, with an error in a change of 2.7% among films, against a bar of 2% and 22% for predicting no change", "least_change_taken_as_resolved": "4%"}, "mean coordination number": {"bar": "missed, with an error in a change of 13% (15% among films), against a bar of 10% and 69% for predicting no change", "least_change_taken_as_resolved": "17%"}}}, "atoms_in_the_cell": {"B": 6, "Mg": 7, "O": 62, "Si": 23}, "density_g_per_cm3": 2.346, "mean_coordination": 3.972, "mean_bond_length_angstrom": 1.687, "formation_energy_ev_per_atom": -2.875, "static_dielectric_constant": 4.753, "refractive_index": 1.506, "tauc_gap_ev": 6.82, "electronic_dielectric_constant": 2.243, "hse06_gap_between_levels_at_gamma_ev": 5.94, "failures": ["It gave no elastic constants. They came out unstable, which this method's noise can cause."], "structure_from_the_learned_potential": {"cubic_cell_side_angstrom": 11.013, "positions_angstrom": {"B": [[0.574, 1.399, 5.6], [4.148, 4.437, 0.242], [6.583, 3.464, 8.491], [7.705, 10.773, 3.403], [8.63, 9.339, 5.054], [5.138, 10.071, 8.662]], "Mg": [[0.4, 9.466, 10.106], [9.381, 7.58, 0.41], [4.793, 4.705, 6.721], [3.014, 8.209, 7.52], [3.314, 6.322, 4.734], [4.23, 2.085, 8.975], [8.338, 5.219, 1.955]], "O": [[2.736, 10.674, 2.883], [0.104, 10.164, 2.516], [9.344, 2.686, 10.639], [0.667, 5.123, 6.518], [6.075, 0.585, 6.338], [8.696, 8.338, 4.153], [3.205, 2.214, 3.487], [10.514, 0.726, 6.143], [1.957, 7.387, 5.945], [2.894, 1.005, 9.641], [3.78, 0.273, 5.2], [0.075, 7.436, 10.492], [8.175, 5.784, 4.044], [5.243, 3.542, 8.213], [7.841, 6.052, 0.256], [4.454, 8.083, 1.056], [7.317, 1.329, 0.62], [4.553, 9.575, 9.842], [6.382, 6.713, 9.152], [9.732, 1.113, 1.618], [10.703, 7.432, 7.349], [0.403, 0.964, 10.492], [2.528, 6.572, 0.266], [9.822, 9.598, 0.323], [8.622, 8.182, 8.823], [8.353, 10.136, 2.378], [7.304, 2.433, 7.969], [4.466, 7.01, 6.79], [1.919, 8.325, 2.061], [3.331, 6.386, 2.872], [2.001, 8.341, 9.171], [10.649, 6.711, 4.765], [5.695, 0.49, 8.815], [10.351, 1.789, 8.387], [5.412, 9.169, 5.391], [3.75, 4.053, 1.492], [0.976, 2.665, 5.904], [0.714, 3.505, 9.946], [2.385, 3.502, 7.892], [1.846, 10.303, 0.456], [3.394, 3.922, 10.178], [6.687, 0.627, 3.142], [1.272, 0.713, 4.668], [4.16, 10.064, 7.5], [9.604, 6.749, 2.229], [1.743, 5.743, 9.053], [8.316, 0.19, 7.758], [6.462, 4.495, 5.783], [7.152, 7.095, 6.216], [9.086, 9.184, 6.315], [2.308, 1.85, 1.1], [6.264, 9.221, 8.186], [3.106, 4.544, 5.669], [4.946, 1.85, 1.533], [8.069, 10.525, 4.698], [7.209, 4.287, 9.368], [10.496, 10.003, 8.254], [5.311, 5.103, 0.025], [5.526, 10.409, 1.168], [8.334, 3.382, 1.988], [6.811, 8.678, 10.736], [5.554, 6.639, 4.525]], "Si": [[6.928, 5.824, 5.113], [9.901, 0.458, 7.615], [3.114, 7.292, 1.624], [6.695, 5.544, 10.258], [3.537, 2.51, 1.924], [8.659, 2.192, 1.026], [1.562, 7.042, 10.038], [5.298, 9.156, 0.208], [5.636, 7.644, 5.872], [1.791, 3.968, 6.408], [4.881, 10.544, 6.084], [6.153, 0.797, 1.599], [1.618, 9.872, 2.04], [0.515, 6.697, 6.138], [2.76, 0.757, 4.063], [7.022, 8.204, 9.181], [9.391, 6.941, 3.796], [10.677, 2.278, 9.882], [9.689, 8.628, 7.678], [1.985, 0.842, 10.894], [9.759, 10.505, 1.644], [6.872, 0.908, 7.716], [2.023, 4.194, 9.325]]}}, "structure_relaxed_by_dft": {"cubic_cell_side_angstrom": 10.985, "positions_angstrom": {"B": [[0.597, 1.348, 5.616], [4.108, 4.445, 0.258], [6.566, 3.472, 8.47], [7.684, 10.716, 3.364], [8.612, 9.311, 5.047], [5.112, 10.054, 8.604]], "Mg": [[0.419, 9.405, 10.064], [9.377, 7.534, 0.405], [4.777, 4.713, 6.715], [3.023, 8.21, 7.503], [3.302, 6.33, 4.764], [4.199, 2.071, 8.919], [8.278, 5.226, 1.958]], "O": [[2.726, 10.636, 2.853], [0.093, 10.171, 2.494], [9.297, 2.701, 10.596], [0.662, 5.092, 6.517], [6.138, 0.563, 6.317], [8.697, 8.293, 4.164], [3.108, 2.222, 3.491], [10.485, 0.702, 6.142], [1.951, 7.381, 5.962], [2.846, 0.998, 9.568], [3.908, 0.275, 5.082], [0.087, 7.37, 10.458], [8.198, 5.735, 4.061], [5.222, 3.537, 8.192], [7.804, 6.074, 0.261], [4.413, 8.108, 1.057], [7.249, 1.348, 0.572], [4.498, 9.537, 9.763], [6.312, 6.73, 9.157], [9.641, 1.105, 1.602], [10.641, 7.385, 7.332], [0.383, 0.987, 10.512], [2.547, 6.533, 0.272], [9.814, 9.555, 0.295], [8.588, 8.154, 8.831], [8.319, 10.061, 2.339], [7.296, 2.438, 7.963], [4.459, 6.997, 6.735], [1.866, 8.285, 2.034], [3.356, 6.418, 2.904], [2.001, 8.317, 9.152], [10.668, 6.677, 4.738], [5.656, 0.503, 8.78], [10.364, 1.784, 8.369], [5.482, 9.126, 5.343], [3.659, 4.094, 1.505], [0.974, 2.638, 5.855], [0.704, 3.527, 9.932], [2.369, 3.45, 7.871], [1.841, 10.266, 0.431], [3.395, 3.894, 10.153], [6.664, 0.595, 3.099], [1.351, 0.597, 4.779], [4.164, 10.042, 7.414], [9.586, 6.718, 2.219], [1.794, 5.725, 9.004], [8.313, 0.19, 7.82], [6.473, 4.446, 5.826], [7.174, 7.041, 6.238], [9.017, 9.171, 6.33], [2.335, 1.835, 1.076], [6.255, 9.212, 8.148], [3.098, 4.538, 5.666], [4.952, 1.959, 1.615], [8.066, 10.496, 4.661], [7.177, 4.306, 9.352], [10.483, 9.952, 8.244], [5.283, 5.102, 0.06], [5.382, 10.487, 1.089], [8.264, 3.387, 1.965], [6.758, 8.721, 10.718], [5.608, 6.579, 4.513]], "Si": [[6.959, 5.762, 5.139], [9.892, 0.444, 7.621], [3.102, 7.283, 1.632], [6.65, 5.553, 10.246], [3.498, 2.548, 1.947], [8.593, 2.2, 0.997], [1.583, 7.004, 10.009], [5.229, 9.18, 0.185], [5.673, 7.605, 5.846], [1.781, 3.932, 6.387], [4.946, 10.506, 6.02], [6.096, 0.84, 1.582], [1.599, 9.841, 2.016], [0.517, 6.67, 6.138], [2.776, 0.727, 4.049], [6.985, 8.208, 9.177], [9.395, 6.905, 3.791], [10.647, 2.291, 9.867], [9.643, 8.592, 7.67], [1.975, 0.835, 10.851], [9.717, 10.47, 1.612], [6.875, 0.91, 7.719], [2.03, 4.17, 9.297]]}}, "run_times": ["melt and quench on the learned potential PET-MAD-S 1.6 (with VASP's single points, to correct its pressure), 6 runs (96 to 101 atoms): 6,143 to 8,176 s each on 4 vCPUs (AMD EPYC).", "r²SCAN+rVV10 relaxation in VASP, 6 runs (96 to 101 atoms): 278 to 1,565 s each on 16 vCPUs (AMD EPYC).", "r²SCAN response to a field in VASP, 4 runs (96 to 101 atoms): 1,213 to 2,446 s each on 16 vCPUs (AMD EPYC).", "r²SCAN+rVV10 force constants in VASP, 4 runs (96 to 101 atoms): 488 to 640 s each on 16 vCPUs (AMD EPYC).", "r²SCAN+rVV10 elastic constants in VASP, with no result: 855 s on 16 vCPUs (Intel Xeon).", "HSE06 levels in VASP, 4 runs (96 to 101 atoms): 132 to 167 s each on 16 vCPUs (AMD EPYC).", "r²SCAN optical spectrum in VASP, 4 runs (96 to 101 atoms): 522 to 579 s each on 16 vCPUs (AMD EPYC).", "r²SCAN response to a field in VASP (again, by damped steps, as the Born charges had missed their sum rule), 2 runs (96 to 101 atoms): 2,267 to 4,014 s each on 16 vCPUs (AMD EPYC).", "r²SCAN+rVV10 elastic constants in VASP, 5 runs (96 to 101 atoms): 710 to 1,449 s each on 16 vCPUs (AMD EPYC, Intel Xeon)."]}